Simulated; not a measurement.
{"formula": "Ca4CuAl3", "space_group": "Pmm2", "property": "orbital make-up of the electronic states", "method": {"name": "r²SCAN, with Löwdin's projections of the states", "program": "our DFT code", "known_error": "In our tests on 61 crystals, our DFT code and VASP agreed within 0.05 eV on a centre and 1 point on a share nine times in ten, but another choice of orbitals often changes a share by 10 to 60% of itself, and typically moves a centre by 0.1 eV, or by 0.3 for an early metal's d and 0.7 for a metal's p."}, "notes": ["Our DFT code projects the states on free atoms' orbitals, made orthogonal by Löwdin's method, and our own script averages over energy, so counts and shares are approximate.", "A shell's centre is the mean energy of the middle 80% of its filled states, over all its element's atoms, and its marks are the means around their 10% and 90% points. Its count includes its share of the bonds, so a formally empty shell has one too.", "Energies are from the Fermi level, and states are counted down to −12 eV, or −17 for Al 3p. A shell may have gaps between its marks, so its centre is a mean and needn't be a level. Weight in a distant band can pull a mark far out, and the centre too.", "Densities of states are of both spins, and are converged to about 5%, except beside narrow peaks and in dips. Those at the Fermi level are averaged over about 0.1 eV, so beside a steep edge they take in its tail.", "The rest of the states lies in shells that aren't named, such as most elements' outer s, or in no orbital, as between the atoms. Most metals' empty p shells aren't projected on, so their neighbours' counts and shares take in part of that weight.", "The empty d shell of Ca is projected on for the shares, and not for the counts.", "The d shell of Ca is wide enough to take in part of the neighbours' states, so its weight at the Fermi level can be too high."], "values": {"filled_shells": {"Cu 3d": {"electrons_per_atom": 9.8, "centre_eV": -3.07, "lower_mark_eV": -3.4, "upper_mark_eV": -2.7}, "Al 3p": {"electrons_per_atom": 3.0, "centre_eV": -1.64, "lower_mark_eV": -4.2, "upper_mark_eV": -0.3}}, "states_at_the_fermi_level_per_eV_per_atom": 0.57, "mean_states_per_eV_per_atom_in_ranges_from_the_fermi_level": {"−1.5 to 0 eV": 0.58, "−0.3 to 0 eV": 0.58, "0 to 0.3 eV": 0.61, "0 to 1.5 eV": 0.69}, "shares_at_the_fermi_level_percent": {"Al 3p": 42, "Ca 3d": 38, "Cu 3d": 2, "the rest": 18}, "states_at_the_fermi_level_per_eV_per_atom_of_its_element": {"Ca 3d": 0.43, "Cu 3d": 0.091, "Al 3p": 0.64}}, "structure": {"cell": {"a": 4.216, "b": 4.448, "c": 11.553}, "sites": [["Ca", "1a", 0, 0, 0], ["Ca", "1b", 0, 0.5, 0.3012], ["Ca", "1c", 0.5, 0, 0.5117], ["Ca", "1d", 0.5, 0.5, 0.7961], ["Cu", "1a", 0, 0, 0.6976], ["Al", "1b", 0, 0.5, 0.5994], ["Al", "1c", 0.5, 0, 0.2169], ["Al", "1d", 0.5, 0.5, 0.0847]], "relaxed_in": "r²SCAN", "starting_structure": "a calculated one from the Alexandria database"}, "ground_state": {"method": "r²SCAN", "program": "our DFT code", "energy_above_hull_meV_per_atom": 65, "magnetic_order": "none"}, "notes_on_the_results": {"notes": ["Within 1.5 eV of the Fermi level the density of states, per eV and atom and averaged over about 0.1 eV, is highest (0.84) at +1.00 eV. Within 1.5 eV of the Fermi level it is lowest (0.45) at −1.25 eV."]}, "run_times": {"this_property": ["Our DFT code, r²SCAN single point with density of states, 2 runs (8 atoms, 216 k-points, 1,440-point k-mesh for the density of states): 30 to 33 s each on 16 vCPUs (AMD EPYC).", "Of these, the runs added for the analysis of the shells (methods run: r²SCAN) used 8.8 vCPU-minutes.", "Of these, the runs added for the analysis of the Fermi level (methods run: r²SCAN) used 8.0 vCPU-minutes.", "A calculation may also rest on runs that weren't added for it."]}}